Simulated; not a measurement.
{"formula": "FeCO3", "space_group": "R-3c", "property": "relaxed structure and ground state", "method": {"name": "vdW-DF3-opt2", "program": "VASP 6.6.1", "in_general": "The crystal is relaxed with density functional theory in VASP, a plane-wave PAW code, using vdW-DF3-opt2, a nonlocal van der Waals functional, with spin. DFT starts from a learned potential's guess (PET-MAD or PET-OMat) where that lies near the starting structure, and from the starting structure too where the guess goes far. A few collinear magnetic orders are tried wherever a moment survives, and the relaxation keeps the starting symmetry unless such an order lowers it. All this is at 0 K, for perfectly ordered crystals, without zero-point energy, spin–orbit coupling or a Hubbard U. VASP gives the energies, forces and stresses, and our own optimiser moves the atoms and the cell, with the stress corrected for the finite cutoff.", "caveats": ["This functional's exchange is a GGA's, which makes a magnetic insulator's gap far too narrow, or closes it. In our test rev-vdW-DF2 gave NiCl₂ 1.0 eV, where HSE06 gave 4.2."]}, "notes": ["This functional's exchange is a GGA's, which makes a magnetic insulator's gap far too narrow, or closes it. In our test rev-vdW-DF2 gave NiCl₂ 1.0 eV, where HSE06 gave 4.2."], "structure": {"cell": {"a": 4.682, "c": 15.065}, "sites": [["Fe", "6b", 0, 0, 0], ["C", "6a", 0, 0, 0.25], ["O", "18e", 0.2767, 0, 0.25]], "relaxed_in": "vdW-DF3-opt2", "starting_structure": "a measured one from the Crystallography Open Database", "before_relaxation": {"space_group": "R-3c", "cell": {"a": 4.687, "c": 15.383}, "sites": [["Fe", "6b", 0, 0, 0], ["C", "6a", 0, 0, 0.25], ["O", "18e", 0.2743, 0, 0.25]]}}, "values": {"volume_Å3_per_atom": 9.53, "density_g_per_cm3": 4.04, "formation_energy_eV_per_atom": -1.301, "band_gap_eV": 0.16, "least_direct_gap_eV": 0.19, "magnetic_order": "antiferromagnetic", "net_spin_moment_μB_per_formula_unit": 0.0, "largest_atomic_spin_moment_μB": 3.34}, "measured": ["Measured at an unlisted temperature: a = 4.687 Å and c = 15.383 Å (Elliot, Acta Crystallographica B, 2010; COD 2104746). The relaxed volume is 2.3% smaller. In the measured cell, the relaxed fractional coordinates put every atom within 0.02 Å of its measured place."], "notes_on_the_results": {"notes": ["Relaxed FeCO₃: space group R-3c, 10 atoms in the primitive cell, 9.53 Å³ per atom, 4.04 g/cm³", "Neighbours: Fe has 6 O at 2.12 Å [FeO₆ octahedron]. C has 3 O at 1.30 Å. O has 1 C at 1.30 Å and 2 Fe at 2.12 Å. The shortest Fe–Fe distance is 3.69 Å.", "Formation energy: −1.301 eV per atom, from ferromagnetic bcc Fe (space group Im-3m), graphite (space group P6_3/mmc) and O₂ molecules.", "Magnetism: antiferromagnetic, with no net moment. Spins are opposed in 1/3 of the Fe–Fe pairs at 3.69 Å and in 2/3 at 4.68 Å. The spins form alternating (012) layers, 3.6 Å apart. The moments within atomic spheres, whose radii are about 0.4 of each atom's shortest bond and so grow with it, are Fe ±3.34; O ±0.05 and 0.00 μB.", "This is the lowest state found from 11 collinear starts. On the structure relaxed from parallel spins, rougher runs with fewer k-points give the states these energies in meV per Fe, by the share of Fe–Fe pairs that are opposed: this order (1/3 at 3.68 Å and 2/3 at 4.70 Å), −15.8; half at 3.68 Å and 2/3 at 4.70 Å, −6.8; 2/3 at 3.68 Å and 2/3 at 4.70 Å, −0.1; parallel, 0; all at 3.68 Å and none at 4.70 Å, +25. With each relaxed and with the full k-points, this state lies 13.5 meV per Fe below parallel spins. The list leaves out further states, from +10.8 up.", "This order strains the crystal by up to 0.9%, which is averaged out in the structure above. Before that averaging, Fe has 6 O (2 at 2.10, 2 at 2.12 and 2 at 2.13 Å).", "Band gap (vdW-DF3-opt2): 0.16 eV, indirect. The least direct gap is 0.19 eV. That is in the zone of the magnetic cell, which is twice as large as the crystal's primitive cell and folds its bands."]}, "run_times": {"this_calculation": ["VASP, vdW-DF3-opt2 single point, 11 runs (10 atoms): from 26 s to 22 min (both of those: 108 k-points, spin-polarised, light settings) on 16 vCPUs, summing to 37 min.", "VASP, vdW-DF3-opt2 single point, 6 runs (20 atoms, spin-polarised): from 2.0 min (98 k-points, light settings) to 12 min (100 k-points, light settings) on 32 vCPUs (AMD EPYC), summing to 38 min.", "The learned potential PET-OMat, finite-difference Hessian to precondition DFT's relaxation, 6 runs: from 8 s to 10 s (both of those: 10 atoms) on 4 vCPUs (AMD EPYC), summing to 53 s.", "VASP, vdW-DF3-opt2 relaxation, 5 runs (10 atoms, spin-polarised): from 3.9 min (200 k-points, 4 steps) to 88 min (480 k-points, 7 steps) on 16 vCPUs (AMD EPYC), summing to 3.9 h.", "VASP, vdW-DF3-opt2 relaxation (20 atoms, 60 k-points, spin-polarised, 5 steps): 24 min on 32 vCPUs (Intel Xeon).", "VASP, vdW-DF3-opt2 single point with band energies (20 atoms, 96 k-points, bands at 211 k-points, spin-polarised): 13 min on 32 vCPUs (AMD EPYC).", "Together these used 112 vCPU-hours."]}}